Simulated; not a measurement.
{"subject": "A step of wet etching: the Si–O bond of Si(OSiH₃)F₂–OSiH₃, attacked in water by H₃O⁺ (hydrolysis), with no further water molecules", "context": "The cluster is a free molecule that stands for one site of SiO₂, with no lattice to hold it. The etchant is met in acid baths. Clusters and etchants are crossed systematically, so this needn't be a workable etch, and one step's rate isn't a film's etch rate.", "cluster_smiles": "F[Si:1](F)(O[SiH3])[O:2][SiH3]", "etchant_smiles": "[OH3+:3]", "numbered_atoms": "1 is the centre, 2 leaves it, and 3 or an atom like it attacks. Protons on N, O, S and halogens are free to move, so the names are of the starting forms.", "total_charge": 1, "method": {"search": "A learned potential (OrbMol-v2), with a correction for the solvent that we fitted to DFT, searched at random for the complexes, intermediates and saddles, with protons passing directly or by way of the other molecules. It kept only paths on which the named etchant breaks the named bond, though a water may bind the centre too, and which leave the cluster's other bonds whole. So an attack by another of the molecules, on another bond or on a capping group may be faster. Most of that search ran on a quicker network that we taught to copy the potential, which then refined the lowest. All structures are closed shells, so no path by way of radicals, or of the solid's own electrons and holes, was searched.", "structures_and_vibrations": "B3LYP-D4 in PySCF, in a C-PCM continuum of water with SMD's radii (but at least 2 Å for metals), then converged the lowest candidates, followed each saddle downhill to both its ends by relaxations in short steps, and gave the vibrations, by differences of its forces. Its basis is def2-SVP on H to F, and def2-TZVP on heavier atoms without the main groups' f functions, with diffuse functions on N, chalcogens and halogens. Every structure, vibration and energy here is from DFT or beyond. ", "energies": "Final energies are single points by PySCF, in the def2-TZVPD basis with density fitting, in SMD's continuum of water at 25 °C, with SMD18's radii for Br and I and at least 2 Å for each metal. Elements past Kr have def2's scalar-relativistic core potentials, and there is no other relativity, no spin–orbit coupling and no counterpoise correction. The second continuum is C-PCM, with 1.2 times the van der Waals radii (1.32 Å for H, and at least 2.4 Å for metals) and no surface tensions. The values in a vacuum are on the same structures. There most ions with two or more negative charges don't bind their last electrons, which only the basis holds in. CCSD(T) is a composite estimate of its basis limit in a vacuum, with ωB97M-V's solvation energy added: Hartree–Fock in quadruple zeta, MP2's correlation extrapolated from triple and quadruple zeta (both by PySCF), and Psi4's DLPNO-CCSD(T) less its local MP2 in triple zeta, with its normal cut-offs, but for a tight one on pairs and looser ones on triples. The bases are jun-cc-pV(n+d)Z for H, B to F and Al to Cl, cc-pwCVnZ for the d block, and aug-cc-pwCVnZ less its highest diffuse shell for the heavier p block, with core potentials from Cu on. The d block's outer cores and the heavier p block's d shells are correlated, and other cores are frozen. On 14 small reactions of ours, the local approximation was 0.014 eV (0.6% of their mean size) from canonical CCSD(T) on average, and at most 0.04 eV (3%), and bound every complex a little too weakly.", "charges_and_bond_orders": "Charges, Wiberg's bond orders (both in intrinsic atomic orbitals) and frontier levels are ωB97M-V's in SMD. Atoms are numbered by their lines in that point's own structure, and angles are in degrees.", "free_energies": "A free energy adds to each method's energy the zero-point and thermal terms of a rigid rotor and harmonic oscillator, with Grimme's free-rotor entropy for soft modes, at 1 mol/L. Each state is the lowest arrangement that was found for it, with no symmetry number or entropy of conformers, so values are for one bond. Changes of conformer and of hydrogen bonds, the moves of protons away from an intermediate's centre or within the reactants' and products' complexes, and a metal's uptake of water are all taken to be fast.", "barriers_and_rates": "The barrier is the largest rise in free energy along the path, from the separate reactants, their complex, or any intermediate that is reached before that rise's top. B3LYP-D4, with estimated thermal terms, judges which minima off the path are so reached. But where such a minimum seemed deep enough to raise the barrier, and its way in lay within about 30 kJ/mol of that top, ωB97M-V at 25 °C settles it for all methods. Every method's barrier is along the path that is lowest by ωB97M-V, which needn't be its own lowest. Rates are Eyring's, with no tunnelling or recrossing. The continuum is that of pure water at 25 °C at every temperature, which is a rough stand-in for a hot or concentrated bath, and its own entropy is counted in the energy. Bringing molecules together costs a gas's entropy here, so a barrier from the separate reactants probably grows too fast with temperature, by roughly 15 kJ/mol in 100 K, and these rates give no reliable activation energy."}, "known_errors": "These calculations missed their check against measurements, in every method. On 31 measured rates of molecules in water, ωB97M-V's barriers are 13 kJ/mol (17%) off on average, which is over a hundredfold in rate. It orders 49 of 53 clearly different pairs of molecules' rates rightly, but its differences are about as far off as the measured ones are large. Against 19 etch rates of Si, Ge and their compounds, each taken as one site's barrier, it's 27 kJ/mol (30%) off, and orders only 16 of 21 clear pairs rightly, so it doesn't predict selectivities. Its 22 activation energies are 30 kJ/mol (51%) too low on average. No molecule tested an oxidation, fluoride's attack on Si, or any bond of Si or Ge but Si–O, and nothing tested HfO₂, ZrO₂, a low-k film or any III–V compound but AlN. For Si–O bonds, ωB97M-V's barriers are 13 kJ/mol (19%) too high on average for four methylsiloxanes with H₃O⁺ and OH⁻, but 30 (30%) too low against six etch rates of silica. The continuum alone hydrates a small ion too weakly, so with few waters the separate reactants lie too high, by tens of kJ/mol where there are none, and the levels above them are too low. The barrier can still be much higher, with so little water to carry a proton or hydrate the group that leaves. Water's own path also runs in such a bath, so a barrier above water's doesn't mean that this etchant slows the step. In our own tests, three new searches in place of the one, with an earlier and less thorough way of following them up, moved 102 barriers by 4 kJ/mol (6%) on average, 13 of them by over 10, and by at most 26. Converging and vibrating the structures again in a triple-zeta basis on every atom moved 21 smaller cases' barriers by 1.2 kJ/mol (1.4%) on average, and by at most 4. The forces leave out the grid's response. Adding it, on a finer grid, moved 34 structures' free energies by 0.3 kJ/mol on average (0.4% of a typical barrier), and by at most 3.", "separate_reactants": {"about": "The zero of every level is the cluster alone at 1 mol/L, and the etchant together with its waters at 1 mol/L, each in the continuum.", "cluster": {"centre": "Si2", "centre's_charge": 2.09, "centre's_neighbours": [{"atoms": "Si2–O6", "group": "O(Si), which leaves", "length_ang": 1.59, "bond_order": 0.78, "charge": -1.02, "hydrogen_bonds_accepted": 0}, {"atoms": "Si2–F1", "group": "F", "length_ang": 1.597, "bond_order": 0.64, "charge": -0.58, "hydrogen_bonds_accepted": 0, "angle_from_the_leaving_atom": 109}, {"atoms": "Si2–F3", "group": "F", "length_ang": 1.596, "bond_order": 0.64, "charge": -0.58, "hydrogen_bonds_accepted": 0, "angle_from_the_leaving_atom": 109}, {"atoms": "Si2–O4", "group": "O(Si)", "length_ang": 1.589, "bond_order": 0.78, "charge": -1.02, "hydrogen_bonds_accepted": 0, "angle_from_the_leaving_atom": 115}], "highest_filled_eV": -11.351, "lowest_empty_eV": 0.655, "imaginary_modes_counted_as_real_per_cm": ["36i"]}, "etchant_with_its_waters": {"molecules": "H₃O⁺", "highest_filled_eV": -15.674}}, "mechanism": "associative: the centre takes a new group, and the bond breaks afterwards", "lowest_path_found": [{"point": "the reactants' complex", "molecules": "Si₃H₆O₂F₂ + H₃O⁺", "free_energy_at_25_C_kJ_per_mol": {"ωB97M-V": 31.9, "PBE0-D3(BJ)": 27.6, "r²SCAN-D4": 30.0, "LC-ωPBE-D3(BJ)": 30.9, "CCSD(T)": 33.2, "ωB97M-V in C-PCM": 28.8}, "energy_without_thermal_terms_by_ωB97M-V_kJ_per_mol": -12.7, "centre": "Si2", "centre's_charge": 2.09, "centre's_neighbours": [{"atoms": "Si2–O6", "group": "O(Si), which leaves", "length_ang": 1.579, "bond_order": 0.8, "charge": -1.01, "hydrogen_bonds_accepted": 0}, {"atoms": "Si2–F1", "group": "F", "length_ang": 1.59, "bond_order": 0.66, "charge": -0.56, "hydrogen_bonds_accepted": 0, "angle_from_the_leaving_atom": 112}, {"atoms": "Si2–F3", "group": "F", "length_ang": 1.59, "bond_order": 0.66, "charge": -0.56, "hydrogen_bonds_accepted": 0, "angle_from_the_leaving_atom": 112}, {"atoms": "Si2–O4", "group": "O(Si)", "length_ang": 1.628, "bond_order": 0.71, "charge": -0.99, "hydrogen_bonds_accepted": 1, "angle_from_the_leaving_atom": 111}], "imaginary_modes_counted_as_real_per_cm": ["136i"]}, {"point": "saddle 1", "what": "Between the two ends of its descents, Si2–O8 forms and H17 moves from O8 to O6.", "unstable_mode_per_cm": "146i", "that_mode_mostly_changes": ["Si2–O8"], "free_energy_at_25_C_kJ_per_mol": {"ωB97M-V": 102.4, "PBE0-D3(BJ)": 105.1, "r²SCAN-D4": 105.9, "LC-ωPBE-D3(BJ)": 105.5, "CCSD(T)": 107.7, "ωB97M-V in C-PCM": 84.0}, "energy_without_thermal_terms_by_ωB97M-V_kJ_per_mol": 56.7, "centre": "Si2", "centre's_charge": 2.06, "centre's_neighbours": [{"atoms": "Si2–O6", "group": "OH(Si), which leaves", "length_ang": 1.723, "bond_order": 0.55, "charge": -0.8, "hydrogen_bonds_accepted": 0}, {"atoms": "Si2–F1", "group": "F", "length_ang": 1.609, "bond_order": 0.61, "charge": -0.58, "hydrogen_bonds_accepted": 0, "angle_from_the_leaving_atom": 93}, {"atoms": "Si2–F3", "group": "F", "length_ang": 1.583, "bond_order": 0.67, "charge": -0.55, "hydrogen_bonds_accepted": 0, "angle_from_the_leaving_atom": 113}, {"atoms": "Si2–O4", "group": "O(Si)", "length_ang": 1.569, "bond_order": 0.82, "charge": -1.0, "hydrogen_bonds_accepted": 0, "angle_from_the_leaving_atom": 117}, {"atoms": "Si2–O8", "group": "OH₂", "length_ang": 2.322, "bond_order": 0.2, "charge": -0.72, "hydrogen_bonds_accepted": 0, "angle_from_the_leaving_atom": 73}], "other_changing_bonds": [{"atoms": "O8–H17", "length_ang": 1.922, "bond_order": 0.04}]}, {"point": "intermediate 1", "what": "an adduct", "molecules": "Si₃H₉O₃F₂⁺", "free_energy_at_25_C_kJ_per_mol": {"ωB97M-V": 68.7, "PBE0-D3(BJ)": 70.5, "r²SCAN-D4": 71.3, "LC-ωPBE-D3(BJ)": 68.5, "CCSD(T)": 73.7, "ωB97M-V in C-PCM": 53.6}, "energy_without_thermal_terms_by_ωB97M-V_kJ_per_mol": 16.1, "centre": "Si2", "centre's_charge": 2.04, "centre's_neighbours": [{"atoms": "Si2–O6", "group": "OH(Si), which leaves", "length_ang": 1.841, "bond_order": 0.44, "charge": -0.8, "hydrogen_bonds_accepted": 0}, {"atoms": "Si2–F1", "group": "F", "length_ang": 1.599, "bond_order": 0.65, "charge": -0.57, "hydrogen_bonds_accepted": 0, "angle_from_the_leaving_atom": 91}, {"atoms": "Si2–F3", "group": "F", "length_ang": 1.598, "bond_order": 0.64, "charge": -0.57, "hydrogen_bonds_accepted": 0, "angle_from_the_leaving_atom": 90}, {"atoms": "Si2–O4", "group": "O(Si)", "length_ang": 1.601, "bond_order": 0.75, "charge": -1.02, "hydrogen_bonds_accepted": 0, "angle_from_the_leaving_atom": 89}, {"atoms": "Si2–O8", "group": "OH₂", "length_ang": 1.882, "bond_order": 0.41, "charge": -0.66, "hydrogen_bonds_accepted": 0, "angle_from_the_leaving_atom": 177}]}, {"point": "saddle 2", "what": "Between the two ends of its descents, Si2–O6 breaks and H15 moves from O8 to O6.", "unstable_mode_per_cm": "114i", "that_mode_mostly_changes": ["Si2–O6", "O6–H15"], "free_energy_at_25_C_kJ_per_mol": {"ωB97M-V": 97.9, "PBE0-D3(BJ)": 99.8, "r²SCAN-D4": 99.1, "LC-ωPBE-D3(BJ)": 100.1, "CCSD(T)": 103.4, "ωB97M-V in C-PCM": 86.0}, "energy_without_thermal_terms_by_ωB97M-V_kJ_per_mol": 54.3, "centre": "Si2", "centre's_charge": 2.1, "centre's_neighbours": [{"atoms": "Si2–O6", "group": "OH(Si), which leaves", "length_ang": 2.483, "bond_order": 0.13, "charge": -0.87, "hydrogen_bonds_accepted": 0}, {"atoms": "Si2–F1", "group": "F", "length_ang": 1.577, "bond_order": 0.68, "charge": -0.55, "hydrogen_bonds_accepted": 0, "angle_from_the_leaving_atom": 79}, {"atoms": "Si2–F3", "group": "F", "length_ang": 1.592, "bond_order": 0.65, "charge": -0.57, "hydrogen_bonds_accepted": 0, "angle_from_the_leaving_atom": 166}, {"atoms": "Si2–O4", "group": "O(Si)", "length_ang": 1.572, "bond_order": 0.82, "charge": -1.0, "hydrogen_bonds_accepted": 0, "angle_from_the_leaving_atom": 81}, {"atoms": "Si2–O8", "group": "OH₂", "length_ang": 1.716, "bond_order": 0.54, "charge": -0.66, "hydrogen_bonds_accepted": 0, "angle_from_the_leaving_atom": 70}], "other_changing_bonds": [{"atoms": "O6–H15", "length_ang": 2.02, "bond_order": 0.03}]}, {"point": "the products' complex", "molecules": "Si₂H₄O₂F₂ + SiH₅O⁺", "free_energy_at_25_C_kJ_per_mol": {"ωB97M-V": 50.6, "PBE0-D3(BJ)": 44.4, "r²SCAN-D4": 49.1, "LC-ωPBE-D3(BJ)": 47.9, "CCSD(T)": 53.6, "ωB97M-V in C-PCM": 37.3}, "energy_without_thermal_terms_by_ωB97M-V_kJ_per_mol": 11.6, "centre": "Si2", "centre's_charge": 2.11, "centre's_neighbours": [{"atoms": "Si2–O6", "group": "OH₂(Si), which leaves", "length_ang": 3.714, "bond_order": 0, "charge": -0.69, "hydrogen_bonds_accepted": 0}, {"atoms": "Si2–F1", "group": "F", "length_ang": 1.59, "bond_order": 0.66, "charge": -0.57, "hydrogen_bonds_accepted": 0}, {"atoms": "Si2–F3", "group": "F", "length_ang": 1.589, "bond_order": 0.66, "charge": -0.57, "hydrogen_bonds_accepted": 0}, {"atoms": "Si2–O4", "group": "O(Si)", "length_ang": 1.575, "bond_order": 0.8, "charge": -1.02, "hydrogen_bonds_accepted": 0}, {"atoms": "Si2–O8", "group": "OH", "length_ang": 1.633, "bond_order": 0.71, "charge": -0.84, "hydrogen_bonds_accepted": 1}]}], "barrier": {"at_25_C_kJ_per_mol": {"ωB97M-V": 102.4, "PBE0-D3(BJ)": 105.1, "r²SCAN-D4": 105.9, "LC-ωPBE-D3(BJ)": 105.5, "CCSD(T)": 107.7, "ωB97M-V in C-PCM": 86.0}, "range_over_the_methods_kJ_per_mol": 21.7, "that_range_as_percent_of_ωB97M-V's_barrier": 21, "by_ωB97M-V_it_runs": "from the separate reactants to saddle 1", "its_parts_by_ωB97M-V_kJ_per_mol": {"energy_in_a_vacuum": -99.6, "the_continuum": 156.2, "zero_point_energy": 5.2, "thermal_enthalpy": -2.8, "minus_T_times_entropy": 43.3}, "the_same_rise_by_the_structures'_B3LYP-D4_kJ_per_mol": 107.0}, "rates": [{"celsius": 25, "barrier_by_ωB97M-V_kJ_per_mol": 102.4, "log10_of_the_rate_per_second_with_1_mol_per_L_of_etchant": {"ωB97M-V": -5.1, "PBE0-D3(BJ)": -5.6, "r²SCAN-D4": -5.8, "LC-ωPBE-D3(BJ)": -5.7, "CCSD(T)": -6.1, "ωB97M-V in C-PCM": -2.3}, "log10_of_the_dilute_rate_constant_from_the_separate_reactants_by_ωB97M-V_L_per_mol_s": -5.1}, {"celsius": 80, "barrier_by_ωB97M-V_kJ_per_mol": 109.9, "log10_of_the_rate_per_second_with_1_mol_per_L_of_etchant": {"ωB97M-V": -3.4, "PBE0-D3(BJ)": -3.8, "r²SCAN-D4": -3.9, "LC-ωPBE-D3(BJ)": -3.9, "CCSD(T)": -4.2, "ωB97M-V in C-PCM": -1.0}}, {"celsius": 160, "barrier_by_ωB97M-V_kJ_per_mol": 120.4, "log10_of_the_rate_per_second_with_1_mol_per_L_of_etchant": {"ωB97M-V": -1.6, "PBE0-D3(BJ)": -1.9, "r²SCAN-D4": -2.0, "LC-ωPBE-D3(BJ)": -1.9, "CCSD(T)": -2.2, "ωB97M-V in C-PCM": 0.4}}], "net_reaction": {"about": "That bond's reaction with the neutral reagent, between separate molecules in the continuum with no explicit water, each at 1 mol/L but for water, which is pure. Against eight measured equilibria, ωB97M-V's net reactions are 28 kJ/mol (109%) too favourable for the four in which HF replaces a borate's OH, and 6 (47%) off on average for the rest.", "smiles": "F[Si](F)(O[SiH3])O[SiH3] + O >> O[SiH3] + O[Si](F)(F)O[SiH3]", "free_energy_at_25_C_kJ_per_mol": {"ωB97M-V": 6.5, "PBE0-D3(BJ)": 7.6, "r²SCAN-D4": 5.5, "LC-ωPBE-D3(BJ)": 9.4, "CCSD(T)": 9.1, "ωB97M-V in C-PCM": 7.0}, "energy_without_thermal_terms_by_ωB97M-V_kJ_per_mol": 17.1}, "other_saddles_or_held_points": {"about": "These are the structures' own B3LYP-D4 energies, with no thermal terms, above the reactants' complex. None is on the paths above.", "list": [{"between": ["the reactants' complex", "an adduct"], "is_a_saddle": true, "energy_kJ_per_mol": 79.3, "changing_bonds_ang": ["Si–O 2.33", "O–H 1.91"]}]}, "starts_in_the_search": 10088, "doubts": ["Some of these results are doubtful; see the notes after them."], "series": ["Si–OSiH₃, with F or OSiH₃ on the centre, in which what changes is the number of OSiH₃ groups on the centre", "Si(OSiH₃)–OSiH₃, with OH or F on the centre, in which what changes is the number of F groups on the centre", "Si(OSiH₃)F₂–OSiH₃ with each etchant"], "structures_ang": {"the separate cluster": ["F 0.261 2.665 0.626", "Si -0.542 1.388 0.104", "F -1.991 1.951 -0.260", "O 0.155 0.840 -1.214", "Si 0.895 -0.224 -2.245", "O -0.681 0.331 1.283", "Si -0.407 -1.057 2.145", "H 0.279 -0.064 -3.579", "H 0.693 -1.600 -1.737", "H 2.336 0.105 -2.293", "H 0.588 -1.880 1.422", "H 0.105 -0.674 3.479", "H -1.691 -1.781 2.269"], "the reactants' complex": ["F -0.703 1.353 1.702", "Si 0.132 0.192 1.006", "F 1.542 0.202 1.741", "O 0.362 0.604 -0.552", "Si 0.058 -0.237 -2.007", "O -0.584 -1.210 1.131", "Si -1.263 -2.625 1.678", "O 1.357 3.022 -0.973", "H 0.497 0.684 -3.071", "H -1.389 -0.519 -2.075", "H 0.852 -1.482 -1.983", "H -1.335 -3.549 0.527", "H -2.613 -2.316 2.196", "H -0.400 -3.175 2.746", "H 0.618 3.659 -1.072", "H 0.972 2.100 -0.793", "H 1.896 3.296 -0.201"], "saddle 1": ["F 1.016 1.516 -1.159", "Si -0.096 0.408 -0.802", "F -1.205 0.752 -1.878", "O 0.644 -0.975 -0.850", "Si 1.351 -2.474 -0.970", "O -0.412 1.087 0.750", "Si 0.304 2.523 1.549", "O -1.877 -0.779 0.098", "H 0.386 -3.473 -0.463", "H 2.578 -2.457 -0.147", "H 1.665 -2.714 -2.394", "H 1.737 2.216 1.655", "H -0.423 2.524 2.827", "H -0.017 3.646 0.657", "H -2.747 -0.644 -0.315", "H -1.781 -1.739 0.217", "H -1.121 0.582 1.225"], "intermediate 1": ["F 1.057 1.807 -1.157", "Si 0.847 0.286 -0.710", "F 2.130 -0.653 -0.877", "O -0.574 -0.202 -0.158", "Si -1.981 -1.082 -0.342", "O 1.351 0.686 1.015", "Si 0.346 0.599 2.442", "O 0.401 -0.191 -2.475", "H -1.623 -2.505 -0.520", "H -2.708 -0.569 -1.524", "H -2.760 -0.877 0.895", "H -0.033 -0.811 2.623", "H 1.254 1.086 3.496", "H -0.802 1.490 2.216", "H -0.288 0.308 -2.955", "H 1.118 -0.373 -3.112", "H 2.267 1.002 1.143"], "saddle 2": ["F 1.528 -0.353 2.007", "Si 1.445 0.225 0.543", "F 2.731 1.156 0.430", "O 0.171 1.053 0.142", "Si -0.663 2.447 -0.270", "O -0.211 -1.622 0.439", "Si -1.799 -1.399 -0.092", "O 1.951 -0.937 -0.615", "H 0.325 3.489 -0.620", "H -1.468 2.839 0.904", "H -1.519 2.103 -1.422", "H -1.685 -0.890 -1.472", "H -2.488 -0.416 0.774", "H -2.488 -2.707 -0.044", "H 1.402 -1.741 -0.772", "H 2.825 -0.959 -1.064", "H -0.058 -2.288 1.131"], "the products' complex": ["F 1.257 -2.339 2.086", "Si 1.185 -1.863 0.571", "F 1.947 -2.988 -0.253", "O 1.850 -0.451 0.355", "Si 2.197 1.171 0.286", "O -1.468 0.153 -1.070", "Si -2.355 1.415 -0.246", "O -0.376 -1.794 0.096", "H 0.927 1.922 0.391", "H 2.857 1.434 -1.010", "H 3.094 1.494 1.415", "H -3.784 1.164 -0.499", "H -1.875 2.675 -0.836", "H -1.946 1.199 1.150", "H -0.987 -2.545 0.198", "H -1.490 0.016 -2.038", "H -1.032 -0.663 -0.596"]}, "notes_on_the_results": {"doubts": ["For the reactants' complex: a further imaginary mode of 136i cm⁻¹ remained, though it was pushed along that mode and relaxed again."]}, "run_times": ["search by a learned potential (OrbMol-v2) plus a model of solvation, 2 runs (13 to 17 atoms): 125 to 1,045 s each on 16 vCPUs (AMD EPYC).", "convergence of saddles, with the descents to their ends, by B3LYP-D4 in C-PCM water, in PySCF, 3 runs (17 atoms): 407 to 599 s each on 8 vCPUs (AMD EPYC, Intel Xeon).", "relaxation of the lowest candidates by B3LYP-D4 in C-PCM water, in PySCF, 4 runs (17 atoms): 176 to 589 s each on 8 vCPUs (AMD EPYC, Intel Xeon).", "vibrations by B3LYP-D4 in C-PCM water, in PySCF, 6 runs (13 to 17 atoms): 110 to 227 s each on 16 vCPUs (AMD EPYC, Intel Xeon).", "relaxation of the lowest candidates by B3LYP-D4 in C-PCM water, in PySCF, 5 runs (3 to 13 atoms): 15 to 294 s each on 4 vCPUs (AMD EPYC).", "search by a learned potential (OrbMol-v2) plus a model of solvation, 4 runs (3 to 10 atoms): 10 to 237 s each on 4 vCPUs (AMD EPYC, Intel Xeon).", "vibrations by B3LYP-D4 in C-PCM water, in PySCF, 4 runs (3 to 10 atoms): 7 to 150 s each on 4 vCPUs (AMD EPYC, Intel Xeon).", "def2-TZVPD single points in PySCF, in four functionals in SMD water, and in ωB97M-V also in C-PCM and a vacuum, 10 runs (3 to 17 atoms): 18 to 375 s each on 4 vCPUs (AMD EPYC, Intel Xeon)."]}